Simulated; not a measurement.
{"formula": "Ta2Mn3Ru", "space_group": "P6_3/mmc", "property": "a calculation that gave no result", "of": {"calculation": "magnetocrystalline anisotropy", "settings": {"functional": "r2SCAN", "self-consistent": false}}, "method": {"name": "magnetocrystalline anisotropy, for the crystal as relaxed in r²SCAN", "program": "dft"}, "notes": ["The remaining notes are on the crystal's structure and ground state.", "A non-collinear magnetic order, of which none was calculated, may be lower.", "r²SCAN can give a metal moments that are too large, or that the real one lacks, and can choose the wrong order."], "caution": "The crystal's structure or ground state is in some doubt; see the notes after the results.", "structure": {"cell": {"a": 4.927, "c": 8.16}, "sites": [["Ta", "4f", "1/3", "2/3", 0.0691], ["Mn", "6h", 0.8281, 0.6562, 0.25], ["Ru", "2a", 0, 0, 0]], "relaxed_in": "r²SCAN", "starting_structure": "a calculated one from the Alexandria database"}, "ground_state": {"method": "r²SCAN", "program": "dft", "energy_above_hull_meV_per_atom": 21, "magnetic_order": "antiferromagnetic"}, "notes_on_the_results": {"notes": ["The anisotropy is not settled, since the spins' response to spin–orbit coupling comes out unstable. An unstable response may be the method's fault, or the calculated collinear order may be no minimum.", "The remaining notes are on the crystal's structure and ground state.", "In its magnetic order, a distortion strains the crystal by up to 0.9% and shifts atoms by up to 0.04 Å, which is averaged out in the structure that is given."]}, "run_times": {"this_calculation": ["r²SCAN single point with force-theorem magnetic anisotropy, stopped by an error, 3 runs (24 atoms, 128 k-points, spin-polarised): 2.3 to 12 min each on 16 vCPUs, summing to 16 min."]}}